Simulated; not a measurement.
{"formula": "Cu6ZnAl5", "space_group": "Immm", "property": "relaxed structure and formation energy", "method": {"name": "r²SCAN", "program": "dft", "known_error": "On alloys and other crystals with few anions or none in our tests, it missed measured formation enthalpies by 0.05 eV per atom and volumes by 1.5% on average. Its competing phases and elements may have used any of our builds. Put on one zero, their energies agreed within 0.13 meV per atom in nine of ten, but about one magnetic run in fifty ended in another state."}, "notes": ["A learned potential took the relaxation's first steps, and DFT finished it. No distortion of lower symmetry was looked for, except any that an order of spins or orbitals brings, so the crystal may be unstable against one.", "The hull is built from a list of measured and predicted phases of these elements, in the same method. Most of those were relaxed by a learned potential and then loosely by DFT, which in a few left the potential's cell as it was.", "In our tests the cohesive energies of 22 transition metals missed by 0.4 eV per atom on average, and a compound carries its elements' errors in proportion.", "The states at the Fermi level are averaged over about 0.1 eV.", "A label such as Cu1 counts that element's sites, in the structure's order.", "The formation energy is relative to fcc Cu, hcp Zn and fcc Al.", "Our list of phases has no other structure of this formula, so none was compared."], "values": {"formation_energy_eV_per_atom": -0.179, "energy_above_hull_meV_per_atom": 43, "cohesive_energy_eV_per_atom": 3.75, "band_gap_eV": 0.0, "states_at_fermi_level_per_eV_per_atom": 0.21, "unenhanced_sommerfeld_coefficient_mJ_per_K2_per_mol_of_atoms": 0.49, "density_g_per_cm3": 6.28, "volume_Å3_per_atom": 12.81, "magnetic_order": "none", "dimensions_of_bonding": 3, "is_polar": false, "nearest_neighbours_Å": {"Cu–Al": 2.55, "Cu–Zn": 2.56}, "neighbours": {"Cu1": "6 Al at 2.55 Å, 2 Zn at 2.56 Å and 6 Cu (4 at 2.92, 1 at 2.98 and 1 at 3.03 Å)", "Cu2": "7 Al (3 at 2.55 and 4 at 2.56 Å), 1 Zn at 2.56 Å and 6 Cu at 2.91 to 3.02 Å", "Zn": "8 Cu at 2.56 Å and 6 Al (4 at 2.91 and 2 at 3.01 Å)", "Al1": "8 Cu (4 at 2.55 and 4 at 2.56 Å), 4 Al at 2.92 Å and 2 Zn at 3.01 Å", "Al2": "8 Cu (2 at 2.55 and 6 at 2.56 Å), 2 Zn at 2.91 Å and 4 Al (2 at 2.93 and 2 at 3.01 Å)", "Al3": "8 Cu at 2.55 Å and 6 Al (2 at 2.92, 2 at 2.93 and 2 at 3.01 Å)"}, "lowest_mixture_of_other_formulas": [{"formula": "CuAl", "space_group": "C2/m", "share_of_atoms": 0.783, "formation_energy_eV_per_atom": -0.238, "structure_is_from": "the Materials Project"}, {"formula": "Cu5Zn8", "space_group": "I-43m", "share_of_atoms": 0.135, "formation_energy_eV_per_atom": -0.126, "structure_is_from": "the Materials Project"}, {"formula": "Cu9Al4", "space_group": "P-43m", "share_of_atoms": 0.081, "formation_energy_eV_per_atom": -0.23, "structure_is_from": "the Materials Project"}], "energy_above_that_mixture_meV_per_atom": 43}, "structure": {"cell": {"a": 4.128, "b": 6.015, "c": 12.377}, "sites": [["Cu", "4g", 0, 0.2521, 0], ["Cu", "8l", 0, 0.2491, 0.3326], ["Zn", "2b", 0, 0.5, 0.5], ["Al", "2c", 0.5, 0.5, 0], ["Al", "4i", 0, 0, 0.1652], ["Al", "4j", 0.5, 0, 0.3333]], "relaxed_in": "r²SCAN", "before_relaxation": {"source": "a calculated one from the Alexandria database", "space_group": "Immm", "cell": {"a": 4.381, "b": 5.664, "c": 12.882}, "sites": [["Cu", "4g", 0, 0.2533, 0], ["Cu", "8l", 0, 0.2479, 0.3325], ["Zn", "2b", 0, 0.5, 0.5], ["Al", "2c", 0.5, 0.5, 0], ["Al", "4i", 0, 0, 0.1659], ["Al", "4j", 0.5, 0, 0.3333]]}}, "notes_on_the_results": {"notes": ["No lower state came from starting with parallel spins."]}, "run_times": {"relaxation_and_ground_state": ["The learned potential PET-MAD, first guess at the structure, which DFT may not use (12 atoms): 13 s on 4 vCPUs (AMD EPYC).", "r²SCAN single point, 5 runs (12 atoms): from 9 s (192 k-points, light settings) to 25 s (576 k-points) on 4 vCPUs (AMD EPYC), summing to 79 s.", "r²SCAN relaxation, 2 runs (12 atoms, 7 steps): 12 s (243 k-points) and 16 s (576 k-points) on 16 vCPUs (AMD EPYC).", "r²SCAN single point with band energies (12 atoms, 320 k-points, bands at 249 k-points): 13 s on 16 vCPUs (AMD EPYC).", "Together these used 17 vCPU-minutes."]}}